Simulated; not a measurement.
{"formula": "Mg2Rh5SnP2", "space_group": "P4/mbm", "property": "orbital make-up of the electronic states", "method": {"name": "r²SCAN, with Löwdin's projections of the states", "program": "our DFT code", "known_error": "In our tests on 61 crystals, our DFT code and VASP agreed within 0.05 eV on a centre and 1 point on a share nine times in ten, but another choice of orbitals often changes a share by 10 to 60% of itself, and typically moves a centre by 0.1 eV, or by 0.3 for an early metal's d and 0.7 for a metal's p."}, "notes": ["Our DFT code projects the states on free atoms' orbitals, made orthogonal by Löwdin's method, and our own script averages over energy, so counts and shares are approximate.", "A shell's centre is the mean energy of the middle 80% of its filled states, over all its element's atoms, and its marks are the means around their 10% and 90% points. Its count includes its share of the bonds, so a formally empty shell has one too.", "Energies are from the Fermi level, and states are counted down to −12 eV, or −17 for Sn 5s, Sn 5p and P 3p. A shell may have gaps between its marks, so its centre is a mean and needn't be a level. Weight in a distant band can pull a mark far out, and the centre too.", "Densities of states are of both spins, and are converged to about 5%, except beside narrow peaks and in dips. Those at the Fermi level are averaged over about 0.1 eV, so beside a steep edge they take in its tail.", "The rest of the states lies in shells that aren't named, such as most elements' outer s, or in no orbital, as between the atoms. Most metals' empty p shells aren't projected on, so their neighbours' counts and shares take in part of that weight.", "These states are calculated without spin–orbit coupling, which would split Sn 5p."], "values": {"filled_shells": {"Rh 4d": {"electrons_per_atom": 8.4, "centre_eV": -3.21, "lower_mark_eV": -5.9, "upper_mark_eV": -1.5}, "Sn 5s": {"electrons_per_atom": 1.4, "centre_eV": -8.75, "lower_mark_eV": -9.9, "upper_mark_eV": -4.8}, "Sn 5p": {"electrons_per_atom": 2.8, "centre_eV": -4.03, "lower_mark_eV": -6.9, "upper_mark_eV": -1.1}, "P 3p": {"electrons_per_atom": 3.5, "centre_eV": -6.06, "lower_mark_eV": -7.6, "upper_mark_eV": -2.2}}, "states_at_the_fermi_level_per_eV_per_atom": 0.35, "mean_states_per_eV_per_atom_in_ranges_from_the_fermi_level": {"−1.5 to 0 eV": 0.36, "−0.3 to 0 eV": 0.29, "0 to 0.3 eV": 0.45, "0 to 1.5 eV": 0.43}, "shares_at_the_fermi_level_percent": {"Rh 4d": 59, "P 3p": 13, "Sn 5p": 7, "Sn 5s": 1, "the rest": 19}, "states_at_the_fermi_level_per_eV_per_atom_of_its_element": {"Rh 4d": 0.41, "Sn 5s": 0.038, "Sn 5p": 0.25, "P 3p": 0.23}}, "structure": {"cell": {"a": 9.407, "c": 3.412}, "sites": [["Mg", "4g", 0.1726, 0.6726, 0], ["Rh", "2c", 0, 0.5, 0.5], ["Rh", "8j", 0.0738, 0.2155, 0.5], ["Sn", "2a", 0, 0, 0], ["P", "4g", 0.3736, 0.8736, 0]], "relaxed_in": "r²SCAN", "starting_structure": "a calculated one from the Alexandria database"}, "ground_state": {"method": "r²SCAN", "program": "our DFT code", "energy_above_hull_meV_per_atom": 55, "magnetic_order": "none"}, "notes_on_the_results": {"notes": ["Within 1.5 eV of the Fermi level the density of states, per eV and atom and averaged over about 0.1 eV, is highest (0.93) at the lower end of that range. Within 1.5 eV of the Fermi level it is lowest (0.25) at −0.85 eV."]}, "run_times": {"this_property": ["Our DFT code, r²SCAN single point with density of states (20 atoms, 160 k-points, 931-point k-mesh for the density of states): 65 s on 16 vCPUs (Intel Xeon)."]}}